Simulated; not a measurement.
{"formula": "CuGa2Se3Cl", "space_group": "Cm", "property": "Bader charges", "method": {"name": "r²SCAN+rVV10, with Bader's analysis of the density", "program": "our DFT code", "known_error": "In our tests on over 100 crystals, our DFT code's and VASP's mean charges of an element differed by 0.01 e in the median, and by about 0.3 e at most, in perchlorates, where our DFT code's match a calculation with all the electrons."}, "notes": ["Sites are numbered by element in the order of the structure's list, and are given only where an element's atoms differ by 0.05 e or more.", "A Bader charge is not an oxidation state: in a salt it's usually smaller, and in an alloy it also counts how the atoms share the space.", "Our own script averages the atoms' charges, and gives any maximum of the density on a bond between two like atoms of a non-metal or metalloid to those atoms.", "The remaining notes are on the crystal's structure and ground state.", "r²SCAN binds monovalent Cu in halides too weakly against divalent Cu and the metal, by 0.3 to 0.5 eV for each Cu atom in our tests against measurement. So it makes the real CuCl, CuBr and CuI unstable, and halides with less Cu too stable.", "r²SCAN+rVV10 puts Cu's and Ag's filled d levels too high, so such a compound's gap is typically 0.6 to 1.1 eV too narrow, and can close."], "structure": {"cell": {"a": 12.69, "b": 3.849, "c": 6.833, "beta": 98.92}, "sites": [["Cu", "2a", 0, 0, 0], ["Ga", "2a", 0.2477, 0, 0.7411], ["Ga", "2a", 0.4921, 0, 0.4877], ["Se", "2a", 0.4384, 0, 0.8122], ["Se", "2a", 0.6879, 0, 0.5351], ["Se", "2a", 0.9277, 0, 0.297], ["Cl", "2a", 0.1881, 0, 0.0303]], "relaxed_in": "r²SCAN+rVV10", "starting_structure": "a calculated one, made by putting other elements into a structure from the Materials Project or the Crystallography Open Database and relaxing it with the learned potential PET-OMat"}, "values": {"mean_charges_e": {"Cu": 0.47, "Ga": 1.13, "Se": -0.71, "Cl": -0.6}, "charges_of_unlike_sites_e": {"Ga1": 1.21, "Ga2": 1.06}, "mean_basin_volumes_Å3": {"Cu": 15.1, "Ga": 14.2, "Se": 30.5, "Cl": 29.9}}, "ground_state": {"method": "r²SCAN+rVV10", "program": "our DFT code", "energy_above_hull_meV_per_atom": 31, "magnetic_order": "none"}, "run_times": {"this_property": ["Our DFT code, r²SCAN+rVV10 single point with Bader charges (7 atoms, 240 k-points): 90 s on 4 vCPUs (Intel Xeon)."]}}